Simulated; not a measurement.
{"formula": "Li(O2)4", "space_group": "R-3m", "property": "shifts of the vibrations at Γ with pressure", "method": {"name": "harmonic modes at Γ, from force constants by displacements in r²SCAN+rVV10, in cells with 2% less and more volume, with the shape and atoms relaxed, in the same magnetic order", "program": "The DFT code, with our own scripts for the modes and their slopes", "known_error": "In our only test on a metal, Sb, the slope was nearly twice the measured one, while in 14 insulators without moments, half of 62 measured slopes, all under 10 cm⁻¹ per GPa, were met within 0.4."}, "notes": ["A Grüneisen parameter is −d ln ν/d ln V, and a slope is that times the frequency over the bulk modulus, both at zero pressure and 0 K.", "In our tests, two codes' Grüneisen parameters differed by up to 0.15 for lines above 170 cm⁻¹, and mostly by up to 0.4 for those from 90 to 150, and none under 90 was compared. For a line near 90 cm⁻¹ that pressure softens fast, they were −5.9 and −4.4.", "In our tests on 20 non-magnetic metals in r²SCAN, 1.5 times the k-points along each axis changed the highest line's Grüneisen parameter by 3% or less in 18, and by 10 and 14% in the other two.", "The magnetic order lowers the symmetry, and so splits some lines. Their means are given.", "The k-points can move a metal's low modes far: in our tests a denser mesh raised one by half in one metal, and made a large imaginary one real in another.", "The remaining notes are on the crystal's structure and ground state.", "r²SCAN+rVV10 can give a metal moments that are too large, or that the real one lacks, and can choose the wrong order."], "caution": "Some of these results are doubtful; see the notes after them.", "values": {"highest_mode_slope_cm-1_per_GPa": -0.2, "highest_mode_gruneisen_parameter": 0.0, "least_gruneisen_parameter_of_modes_from_50_cm-1": -0.01, "modes": [{"frequency_cm-1": 79, "symmetry": "A1u", "allowed_in": "neither Raman nor infrared", "gruneisen_parameter": 0.4, "slope_cm-1_per_GPa": 1.5, "kinetic_energy_and_motion": "O 100%; shifts O₂ groups"}, {"frequency_cm-1": 94, "symmetry": "Eu", "allowed_in": "infrared", "gruneisen_parameter": 2.1, "slope_cm-1_per_GPa": 8.8, "kinetic_energy_and_motion": "O 95%; shifts O₂ groups"}, {"frequency_cm-1": 131, "symmetry": "A2u", "allowed_in": "infrared", "gruneisen_parameter": 3.1, "slope_cm-1_per_GPa": 18.0, "kinetic_energy_and_motion": "O 86%; shifts O₂ groups"}, {"frequency_cm-1": 140, "symmetry": "Eu", "allowed_in": "infrared", "gruneisen_parameter": 1.1, "slope_cm-1_per_GPa": 7.0, "kinetic_energy_and_motion": "O 95%; shifts O₂ groups"}, {"frequency_cm-1": 155, "symmetry": "A2u", "allowed_in": "infrared", "gruneisen_parameter": 2.5, "slope_cm-1_per_GPa": 17.1, "kinetic_energy_and_motion": "O 100%; shifts O₂ groups"}, {"frequency_cm-1": 158, "symmetry": "Eu", "allowed_in": "infrared", "gruneisen_parameter": 1.8, "slope_cm-1_per_GPa": 12.2, "kinetic_energy_and_motion": "O 89%; shifts O₂ groups"}, {"frequency_cm-1": 192, "symmetry": "Eg", "allowed_in": "Raman", "gruneisen_parameter": 1.57, "slope_cm-1_per_GPa": 13.1, "kinetic_energy_and_motion": "O 100%; turns O₂ groups"}, {"frequency_cm-1": 193, "symmetry": "A2g", "allowed_in": "neither Raman nor infrared", "gruneisen_parameter": 1.1, "slope_cm-1_per_GPa": 9.2, "kinetic_energy_and_motion": "O 100%; turns O₂ groups"}, {"frequency_cm-1": 236, "symmetry": "Eg", "allowed_in": "Raman", "gruneisen_parameter": 1.63, "slope_cm-1_per_GPa": 16.8, "kinetic_energy_and_motion": "O 100%; turns O₂ groups"}, {"frequency_cm-1": 285, "symmetry": "Eg", "allowed_in": "Raman", "gruneisen_parameter": 1.1, "slope_cm-1_per_GPa": 13.6, "kinetic_energy_and_motion": "O 100%; turns O₂ groups"}, {"frequency_cm-1": 304, "symmetry": "A1g", "allowed_in": "Raman", "gruneisen_parameter": 1.45, "slope_cm-1_per_GPa": 19.2, "kinetic_energy_and_motion": "O 100%; turns O₂ groups"}, {"frequency_cm-1": 332, "symmetry": "Eu", "allowed_in": "infrared", "gruneisen_parameter": 2.01, "slope_cm-1_per_GPa": 29.1, "kinetic_energy_and_motion": "Li 74%, O 26%"}, {"frequency_cm-1": 401, "symmetry": "A2u", "allowed_in": "infrared", "gruneisen_parameter": 1.91, "slope_cm-1_per_GPa": 33.5, "kinetic_energy_and_motion": "Li 81%, O 19%"}, {"frequency_cm-1": 1288, "symmetry": "Eg", "allowed_in": "Raman", "gruneisen_parameter": 0.14, "slope_cm-1_per_GPa": 8.1, "kinetic_energy_and_motion": "O 100%; stretches O–O"}, {"frequency_cm-1": 1473, "symmetry": "A1g", "allowed_in": "Raman", "gruneisen_parameter": -0.01, "slope_cm-1_per_GPa": -0.7, "kinetic_energy_and_motion": "O 100%; stretches O–O"}, {"frequency_cm-1": 1575, "symmetry": "A1g", "allowed_in": "Raman", "gruneisen_parameter": 0.0, "slope_cm-1_per_GPa": -0.2, "kinetic_energy_and_motion": "O 100%; stretches O–O"}], "bulk_modulus_GPa": 23, "percent_change_of_axes_for_1_percent_of_volume": {"a": 0.38, "c": 0.24}}, "structure": {"cell": {"a": 5.662, "c": 11.28}, "sites": [["Li", "3a", 0, 0, 0], ["O", "6c", 0, 0, 0.4467], ["O", "18h", 0.1653, 0.8347, 0.7784]], "relaxed_in": "r²SCAN+rVV10", "starting_structure": "a calculated one from the Materials Project"}, "ground_state": {"method": "r²SCAN+rVV10", "program": "dft", "energy_above_hull_meV_per_atom": 43, "magnetic_order": "ferrimagnetic", "kind_of_order_is_decided_in_this_method": false}, "notes_on_the_results": {"notes": ["If it's really a metal, free electrons largely hide the infrared lines.", "A separate calculation of its harmonic spectrum, by frozen waves, found no imaginary mode at its own wavevectors.", "The remaining notes are on the crystal's structure and ground state.", "The crystal's relaxation began in space group P1 with 9 atoms in the primitive cell, and ended within 0.03 Å of the higher symmetry of space group R-3m.", "The crystal's strongest bonds, judged by their lengths, formed chains before its relaxation, and now form a three-dimensional network.", "Learned potentials relaxed some other structures of this formula and put them higher, and DFT didn't calculate them, so one may still be lower.", "The magnetic order is undecided, since the lowest states are too close to rank with confidence.", "The crystal's O₂ or O₃ groups have unpaired electrons, which r²SCAN+rVV10 spreads into a band. The superoxides of K, Rb and Cs are really insulators (Kováčik et al., 2012, arXiv:1206.1423), and this crystal may well be one too."]}, "run_times": {"this_property": ["r²SCAN+rVV10 relaxation in a fixed cell, 9 runs (9 atoms, 392 k-points, spin-polarised): from 14 s (1 step) to 41 s (5 steps) on 16 vCPUs (AMD EPYC), summing to 4.4 min.", "r²SCAN+rVV10 finite-difference Γ-point phonons with their ground state, 3 runs (9 atoms, 891 k-points, spin-polarised): 92 to 96 min each on 16 vCPUs (AMD EPYC), summing to 4.7 h.", "Together these used 77 vCPU-hours."]}}